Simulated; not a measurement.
{"formula": "Mo3Sb7", "space_group": "Im-3m", "property": "relaxed structure and ground state", "method": {"name": "r²SCAN0", "program": "dft", "in_general": "The crystal is relaxed with density functional theory in a plane-wave PAW code, using r²SCAN0, a hybrid of r²SCAN with a quarter of exact exchange, with spin. DFT starts from a learned potential's guess (PET-MAD or PET-OMat) where that lies near the starting structure, and from the starting structure too where the guess goes far. A few collinear magnetic orders are tried wherever a moment survives, and the relaxation keeps the starting symmetry unless such an order lowers it. All this is at 0 K, for perfectly ordered crystals, without zero-point energy, spin–orbit coupling, a Hubbard U or long-range dispersion forces. Here r²SCAN relaxes each crystal first and searches its magnetic orders. r²SCAN0 then relaxes it again on a coarser k-mesh, and its energy is corrected to the usual mesh by the change that r²SCAN shows between the two. In HSE06, where we tested it, that leaves an error of about 2 meV per atom in an insulator, and up to 20 in a metal. Where both functionals give a crystal no moments and a gap of over 0.15 eV, and r²SCAN shows that the coarser mesh displaces its structure, that is corrected in the same way.", "caveats": ["In a magnetic alloy or element, r²SCAN0 has several states of the d orbitals, and one of lower symmetry may lie below this one. In our tests in HSE06 one did in four of eight such metals, by 0.04 to 0.21 eV per atom."]}, "notes": ["In a magnetic alloy or element, r²SCAN0 has several states of the d orbitals, and one of lower symmetry may lie below this one. In our tests in HSE06 one did in four of eight such metals, by 0.04 to 0.21 eV per atom.", "r²SCAN0 began from r²SCAN's result, and ran on a coarser k-mesh. Its energy is corrected to the usual mesh by the change that r²SCAN shows between the two, which in a metal leaves it uncertain by 5 to 20 meV per atom."], "structure": {"cell": {"a": 9.525}, "sites": [["Mo", "12e", 0.3458, 0, 0], ["Sb", "12d", 0.25, 0, 0.5], ["Sb", "16f", 0.1625, 0.1625, 0.1625]], "relaxed_in": "r²SCAN0", "starting_structure": "a calculated one from the Alexandria database", "before_relaxation": {"space_group": "Im-3m", "cell": {"a": 9.648}, "sites": [["Mo", "12e", 0.3409, 0, 0], ["Sb", "12d", 0.25, 0, 0.5], ["Sb", "16f", 0.1603, 0.1603, 0.1603]]}}, "values": {"volume_Å3_per_atom": 21.61, "density_g_per_cm3": 8.76, "formation_energy_eV_per_atom": -0.043, "band_gap_eV": 0.0, "magnetic_order": "ferromagnetic", "net_spin_moment_μB_per_formula_unit": 2.0, "largest_atomic_spin_moment_μB": 0.48}, "notes_on_the_results": {"notes": ["Relaxed Mo₃Sb₇: space group Im-3m, 20 atoms in the primitive cell, 21.61 Å³ per atom, 8.76 g/cm³", "Neighbours: Mo has 8 Sb at 2.80 Å and 1 Mo at 2.94 Å. Sb1 has 4 Mo at 2.80 Å. Sb2 has 3 Mo at 2.80 Å and 4 Sb (1 at 2.89 and 3 at 3.10 Å).", "Formation energy: −0.043 eV per atom, from bcc Mo (space group Im-3m) and rhombohedral Sb (space group R-3m).", "Magnetism: ferromagnetic, with a net moment of 2.00 μB per formula unit (μ₀M = 0.108 T). The moments within atomic spheres, whose radii are about 0.4 of each atom's shortest bond and so grow with it, are Mo 0.48, Sb1 0.08, Sb2 −0.03 μB. r²SCAN gives smaller moments or none. These came from a start with parallel high spins in r²SCAN0, which ended 3 meV per atom below its run from r²SCAN's state, before any atom moved. Opposed spins of that size weren't tried, so they may lie lower.", "r²SCAN had relaxed the crystal to 22.26 Å³ per atom.", "Band gap (r²SCAN0): none, so it is a metal."]}, "run_times": {"this_calculation": ["The learned potential PET-MAD, first guess at the structure, which DFT may not use (20 atoms): 14 s on 4 vCPUs (AMD EPYC).", "r²SCAN single point, 8 runs (20 atoms): from 6 s (3×3×3 k-mesh) to 21 s (3×3×3 k-mesh, spin-polarised) on 4 vCPUs (AMD EPYC), summing to 94 s.", "r²SCAN single point, 10 runs (spin-polarised): from 6 s (20 atoms, 5×5×5 k-mesh, light settings) to 65 s (40 atoms, 54 k-points, light settings) on 16 vCPUs, summing to 4.1 min.", "r²SCAN relaxation (20 atoms, 5×5×5 k-mesh, 5 steps): 6 s on 16 vCPUs (AMD EPYC).", "r²SCAN0 single point (20 atoms, 3×3×3 k-mesh): 2.8 min on 16 vCPUs (AMD EPYC).", "r²SCAN0 single point, 2 runs (20 atoms, 3×3×3 k-mesh, spin-polarised): 1.8 to 6.4 min each on 32 vCPUs (AMD EPYC).", "r²SCAN0 relaxation (20 atoms, 3×3×3 k-mesh, spin-polarised, 7 steps): 6.8 min on 32 vCPUs (AMD EPYC).", "r²SCAN0 relaxation (20 atoms, 3×3×3 k-mesh, 6 steps): 4.7 min on 16 vCPUs (AMD EPYC).", "Together these used 11 vCPU-hours."]}}